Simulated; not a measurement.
{"formula": "SrAgGaSn2", "space_group": "I-4m2", "property": "plasma frequency and Fermi velocity", "method": {"name": "r²SCAN", "program": "The DFT code and BoltzTraP2 26.3.1", "known_error": "In our tests on 28 metals, its plasma frequencies missed the measured ones by 13% in the median and were mostly too high, most of all in the magnets Fe and FeSn, at 1.7 and 2.6 times the measured."}, "notes": ["BoltzTraP2 interpolated the bands from 2616 irreducible k-points. The sums over the Fermi surface are at 300 K, without spin–orbit coupling. The plasma frequency is Drude's, unscreened. All electrons are taken to have one mean free path λ, which isn't calculated. Correlations that make electrons heavier are left out.", "The remaining notes are on the crystal's structure and ground state.", "r²SCAN puts grey tin, the reference for Sn, about 0.1 eV per atom too far below white tin, the metal (against the real difference in Mehl et al., arXiv:2010.07168). So a metal's formation energy can be about 0.1 eV too high for each Sn atom, as our fit to measured intermetallics also finds, with a wide scatter. That changes its energy above the hull only where elemental Sn is a competing phase."], "values": {"plasma_frequency_eV": 3.31, "rms_fermi_velocity_1e5_m_per_s": 6.7, "resistivity_times_mean_free_path_1e-16_ohm_m2": 32.5, "lowest_plasma_frequency_eV": 2.91, "highest_plasma_frequency_eV": 3.48, "resistivity_times_mean_free_path_along_best_axis_1e-16_ohm_m2": 29.8, "resistivity_times_mean_free_path_along_worst_axis_1e-16_ohm_m2": 39.7}, "structure": {"cell": {"a": 4.796, "c": 11.382}, "sites": [["Sr", "2a", 0, 0, 0], ["Ag", "2c", 0, 0.5, 0.25], ["Ga", "2d", 0, 0.5, 0.75], ["Sn", "4e", 0, 0, 0.3762]], "relaxed_in": "r²SCAN", "starting_structure": "a calculated one from the Alexandria database"}, "ground_state": {"method": "r²SCAN", "program": "dft", "energy_above_hull_meV_per_atom": 62, "magnetic_order": "none"}, "notes_on_the_results": {"notes": ["The plasma frequency is 3.48 eV in the ab plane and 2.91 along c, with a root mean square of 3.31. On their own k-mesh, these sums have 0.24 states per eV and atom at the Fermi level.", "The resistivity times λ is 29.8 × 10⁻¹⁶ Ω m² in the ab plane and 39.7 along c, with a harmonic mean of 32.5."]}, "run_times": {"this_property": ["r²SCAN single point with band energies, 6 runs (5 atoms, 400 k-points): from 15 s (bands at 65 k-points) to 39 s (bands at 320 k-points) on 4 vCPUs (AMD EPYC), summing to 3.0 min.", "r²SCAN single point with band energies, 3 runs (5 atoms, 400 k-points): from 9 s (bands at 387 k-points) to 36 s (bands at 2,616 k-points) on 16 vCPUs (AMD EPYC), summing to 66 s.", "BoltzTraP2, band interpolation and Boltzmann transport, 5 runs (5 atoms): from 6 s (3 bands, 65 irreducible k-points) to 61 s (4 bands, 2,616 irreducible k-points) on 4 vCPUs (AMD EPYC), summing to 1.7 min.", "Together these used 37 vCPU-minutes."]}}